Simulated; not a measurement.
{"formula": "Mg2VRh5B2", "space_group": "P4/mbm", "property": "magnetic moments under pressure", "method": {"name": "r²SCAN, from cells of slightly less and more volume with the shape and atoms relaxed, at 0 K", "program": "dft", "known_error": "In our tests of r²SCAN on three strongly magnetic metals, the net moment's fall with pressure was within 12% of the measured one in two of them, but three times too small in YFe₂, and in 29 crystals whose d ln m/d ln V was 1 or more, another meta-GGA found no magnetic order in half, and typically differed by a factor of two in the rest."}, "notes": ["The remaining notes are on the crystal's structure and ground state.", "r²SCAN can give a metal moments that are too large, or that the real one lacks, and can choose the wrong order."], "caution": "The crystal's structure or ground state is in some doubt; see the notes after the results.", "values": {"log_moment_slope_with_log_volume": 4.29, "hydrostatic_bulk_modulus_GPa": 206}, "structure": {"cell": {"a": 9.364, "c": 2.897}, "sites": [["Mg", "4g", 0.1765, 0.6765, 0], ["V", "2a", 0, 0, 0], ["Rh", "2c", 0, 0.5, 0.5], ["Rh", "8j", 0.071, 0.2149, 0.5], ["B", "4g", 0.3761, 0.8761, 0]], "relaxed_in": "r²SCAN", "starting_structure": "a calculated one from the Materials Cloud three-dimensional crystals database, as copied in the data set Massive Atomic Diversity"}, "ground_state": {"method": "r²SCAN", "program": "dft", "energy_above_hull_meV_per_atom": 4, "magnetic_order": "antiferromagnetic", "kind_of_order_is_decided_in_this_method": false}, "notes_on_the_results": {"notes": ["With 2% less and more volume (steps of 0.02 in ln V), and the shape and atoms relaxed, in the same magnetic order, the pressure changes by +4.32 and −3.90 GPa, which is a bulk modulus of 206 GPa. Each 1% of volume changes a by 0.37% and c by 0.26%.", "The integral of the spin density's size, which is 0.09 μB per atom, changes by −7.83% when squeezed and by +9.32% when stretched, so d ln m/d ln V is 4.29.", "The remaining notes are on the crystal's structure and ground state.", "The magnetic order is undecided, since the lowest states are too close to rank with confidence."]}, "run_times": {"this_property": ["r²SCAN relaxation in a fixed cell, 6 runs (40 atoms, 180 k-points, spin-polarised): from 2.8 min (3 steps) to 4.9 min (4 steps) on 16 vCPUs (AMD EPYC), summing to 23 min."]}}